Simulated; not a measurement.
{"formula": "La5Cu19P12", "space_group": "P-62m", "property": "Bader charges", "method": {"name": "r²SCAN, with Bader's analysis of the density", "program": "our DFT code", "known_error": "In our tests on over 100 crystals, our DFT code's and VASP's mean charges of an element differed by 0.01 e in the median, and by about 0.3 e at most, in perchlorates, where our DFT code's match a calculation with all the electrons."}, "notes": ["Sites are numbered by element in the order of the structure's list, and are given only where an element's atoms differ by 0.05 e or more.", "A Bader charge is not an oxidation state: in a salt it's usually smaller, and in an alloy it also counts how the atoms share the space.", "Our own script averages the atoms' charges, and gives any maximum of the density on a bond between two like atoms of a non-metal or metalloid to those atoms.", "Electrons between the atoms, as in an electride, count as an atom's unless the density has a maximum there.", "The remaining notes are on the crystal's structure and ground state.", "The crystal lies 9 meV per atom above another structure of this formula, one built by analogy with a form of Ce₅Cu₁₉P₁₂, in space group Cm.", "A real form can lie above another if it is made at high pressure or temperature. DFT can also misrank two forms, as r²SCAN puts rutile above anatase, and hcp Co above bcc."], "values": {"mean_charges_e": {"La": 1.59, "Cu": 0.21, "P": -0.99}, "charges_of_unlike_sites_e": {"Cu1": -0.14, "Cu2": 0.37, "Cu3": 0.22, "Cu4": 0.18, "Cu5": 0.21, "P1": -0.97, "P2": -1.09, "P3": -0.96}, "mean_basin_volumes_Å3": {"La": 19.9, "Cu": 12.3, "P": 18.6}}, "structure": {"cell": {"a": 12.702, "c": 3.977}, "sites": [["La", "2c", "1/3", "2/3", 0], ["La", "3g", 0.1943, 0, 0.5], ["Cu", "1a", 0, 0, 0], ["Cu", "3f", 0.5499, 0, 0], ["Cu", "3g", 0.7107, 0, 0.5], ["Cu", "6j", 0.1686, 0.7903, 0], ["Cu", "6k", 0.1166, 0.4852, 0.5], ["P", "3f", 0.371, 0, 0], ["P", "3f", 0.8237, 0, 0], ["P", "6k", 0.1734, 0.6953, 0.5]], "relaxed_in": "r²SCAN", "starting_structure": "a calculated one from the Materials Project"}, "ground_state": {"method": "r²SCAN", "program": "our DFT code", "energy_above_hull_meV_per_atom": 9, "magnetic_order": "none"}, "run_times": {"this_property": ["Our DFT code, r²SCAN single point with Bader charges (36 atoms, 208 k-points): 87 s on 16 vCPUs (AMD EPYC)."]}}